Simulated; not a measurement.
{"material": "amorphous SiO₂/largely crystalline HfO₂ with an oxide layer of 50% Ge and 50% Nb", "family": "dipole layers between amorphous silica and largely crystalline hafnia", "design": {"dopant": "Nb", "codopant": "Ge", "share": 50}, "added_cations_1e14_per_cm2": {"Ge": 3.63, "Nb": 3.63}, "method": "Learned potentials made this structure. NEP89 quenched the two films, and PET-MAD relaxed them, and then, with every mass set to 25 u, melted the middle of the stack at 5000 K, held it at 3200 K for 4.5 ps, cooled it to 1400 K in 9 ps and then to 100 K, and relaxed it. r²SCAN at 500 eV (PAW, Γ point, dipole correction) then relaxed it for up to 12 steps, towards 0.12 eV/Å. Atoms tagged 0 stayed where the potentials put them, and those tagged 2 moved as one body. The undoped stacks' and crystalline oxides' values were calculated beforehand in the DFT code, with the same PAW files. A threshold shift is the vacuum step of a blank, which is the same stack with a layer of HfO₂, less this stack's.", "check_against_measurements": "This method missed its check: for six elements, differences between mean shifts were 0.32 V off, where 0.25 was allowed and predicting no change gives 0.44. That supports a large change's direction, and not its size. The other quantities are unchecked. No measured shift was compared for Ge. No measured shift was compared for Nb.", "limits": "There is no silicon channel, gate metal or fixed charge, and the layer was put at the interface by hand. The potentials have no explicit long-range electrostatics. PET-MAD's energies favour large dipoles more than r²SCAN's do, so it probably exaggerates differences between layers. The slab's free faces can set its gap. The melt's height is fixed by an assumed volume for each oxide, which the added thickness mostly repeats.", "note": "This is one small glass. Its step scatters from glass to glass by 0.6 to 1.2 V, depending on the layer, so only the mean of many is a prediction. A state's shares are as the DFT code divides it among the atoms, and another division would give other shares.", "zero_of_the_shifts": "The blank only adds HfO₂ to HfO₂, which should shift nothing, yet its vacuum step lies 0.26 ± 0.05 V from that of the stack with no layer, for an unknown cause. So the zero of these shifts is unsure by about that much, and those from the blank were mostly more negative than the measured ones. This layer's mean shift is negative from the blank and positive from the stack with no layer, so the calculation doesn't show which way it moves a threshold.", "threshold_shift_of_all_cells_V": {"mean": -0.135, "standard_error": 0.064, "cells": 125, "mean_from_the_stack_with_no_layer": 0.124}, "r2SCAN": {"vacuum_step_hafnia_less_silica_eV": -0.137, "slab_gap_eV": 2.358, "highest_filled_state_shares": {"Si": 0.0, "O": 0.96, "Hf": 0.04, "Nb": 0.0, "Ge": 0.0}, "lowest_empty_state_shares": {"Si": 0.01, "O": 0.34, "Hf": 0.01, "Nb": 0.62, "Ge": 0.02}, "threshold_shift_V": -0.824, "largest_force_left_eV_per_angstrom": 0.052, "dopants": {"Ge": {"effective_coordination_number": 3.94, "oxygen_bond_angstrom": 1.753, "share_of_its_oxygens_on_Si": 0.25, "share_of_its_oxygens_on_Hf": 0.56}, "Nb": {"effective_coordination_number": 4.85, "oxygen_bond_angstrom": 1.92, "share_of_its_oxygens_on_Si": 0.33, "share_of_its_oxygens_on_Hf": 0.39}}, "Si_O_Si_bridges": 43, "oxygens_on_one_Si": 10, "O_O_bonds": 0}, "structure_from_the_learned_potentials": {"cell_angstrom": [10.5, 10.5, 29.0], "elements": "Si O Si O O Si Si O Si O O O O Si O Si O O O O Si O Si O O Si Si Si O O O O Si O O Si O O O Si O O O Si O Si O O O O O O O Si Si O O O O O O O Si Si Si O Si O O Si O O Hf Hf Hf Hf Hf O O O Hf Hf O Hf Hf O O O O O O Hf O O O O O O Hf Hf O Hf O O O O O O Hf O O O Hf O Hf O Hf Hf O O O O O Hf O Hf O O O O O Hf Hf O Hf Hf O O O O O O O O O O Nb O O O O O Ge O O Nb O Nb Ge O O O O Nb O Ge O Ge O O", "tags": "11110010100100000000010111100001010100101010001010110011000111111111001122212222211122112112121211111212111212122212112122121212122112212111212211111111111111111111111111", "positions_angstrom": [[7.142, 4.767, 8.972], [6.396, 2.423, 17.972], [2.888, 9.881, 12.618], [1.528, 9.123, 12.898], [0.617, 8.298, 5.545], [5.634, 7.336, 8.225], [5.051, 3.925, 11.26], [6.863, 6.361, 8.675], [8.963, 0.186, 13.874], [8.092, 10.269, 7.621], [0.619, 5.64, 5.68], [4.958, 7.952, 9.588], [3.835, 1.949, 5.054], [0.667, 4.243, 6.511], [4.625, 6.351, 7.399], [8.202, 0.136, 6.027], [4.425, 3.103, 7.296], [7.179, 9.641, 5.215], [0.771, 4.534, 8.109], [8.822, 2.155, 8.255], [4.677, 1.736, 8.134], [5.807, 4.19, 9.801], [8.435, 2.931, 6.888], [9.394, 8.911, 9.604], [6.01, 4.607, 12.378], [2.06, 5.188, 11.379], [4.227, 1.18, 10.847], [1.352, 7.004, 6.141], [7.817, 1.752, 5.904], [5.42, 7.312, 5.053], [9.778, 3.491, 6.188], [0.177, 0.669, 9.964], [3.579, 0.453, 5.698], [9.411, 2.599, 11.327], [2.006, 3.444, 6.078], [5.108, 8.851, 10.906], [9.753, 10.49, 5.546], [1.272, 7.04, 7.774], [1.997, 6.241, 12.628], [5.799, 8.831, 5.619], [5.227, 10.419, 10.568], [2.869, 7.014, 5.592], [2.885, 0.562, 11.502], [7.788, 0.97, 8.67], [6.238, 1.427, 8.458], [0.658, 9.84, 6.042], [8.426, 4.568, 9.987], [2.009, 0.063, 5.488], [10.184, 6.42, 9.679], [0.725, 9.852, 7.652], [8.06, 0.662, 10.232], [0.705, 4.849, 15.94], [3.978, 0.544, 7.276], [3.627, 3.347, 5.9], [10.272, 7.825, 10.457], [1.183, 8.663, 10.099], [5.976, 8.555, 7.212], [4.214, 4.76, 5.301], [7.401, 4.099, 7.411], [2.22, 5.894, 9.924], [10.037, 7.54, 12.033], [3.797, 1.866, 9.468], [9.417, 4.195, 11.274], [1.004, 5.928, 8.88], [9.459, 1.062, 10.978], [0.557, 4.489, 11.311], [0.3, 9.742, 9.202], [8.705, 4.7, 12.661], [4.566, 9.791, 5.137], [4.319, 6.324, 5.797], [1.344, 2.374, 18.361], [3.489, 4.391, 11.428], [6.873, 4.28, 22.415], [9.461, 2.526, 23.514], [4.21, 9.529, 23.506], [0.445, 6.212, 19.727], [9.463, 9.526, 23.511], [8.314, 0.78, 23.939], [5.464, 6.027, 21.93], [2.742, 6.028, 22.126], [1.627, 4.28, 22.418], [5.297, 5.844, 19.898], [4.052, 4.275, 20.299], [10.438, 2.623, 19.82], [9.46, 6.025, 23.513], [5.504, 4.282, 23.89], [4.072, 7.315, 19.436], [1.392, 4.243, 20.291], [0.254, 7.781, 23.88], [1.345, 7.907, 20.235], [1.455, 0.588, 20.306], [1.627, 7.78, 22.41], [1.084, 2.107, 15.196], [8.312, 4.28, 23.942], [7.59, 1.093, 13.924], [0.253, 4.275, 23.887], [5.712, 4.319, 15.004], [9.388, 0.977, 19.954], [10.206, 9.649, 19.835], [1.496, 6.969, 16.573], [0.57, 10.246, 18.001], [6.876, 7.774, 22.411], [6.512, 0.924, 20.188], [2.74, 2.531, 22.13], [5.027, 1.715, 15.33], [3.122, 3.403, 16.618], [4.436, 10.102, 18.577], [0.215, 2.522, 21.932], [2.84, 3.982, 18.703], [7.994, 6.025, 22.12], [6.792, 7.277, 20.118], [5.461, 2.537, 21.93], [6.877, 0.779, 22.412], [2.74, 9.53, 22.118], [6.603, 10.485, 18.396], [5.503, 0.781, 23.878], [9.492, 4.664, 17.06], [2.581, 0.571, 18.661], [8.314, 7.772, 23.939], [8.158, 4.231, 15.501], [7.989, 2.531, 22.125], [3.063, 7.783, 23.937], [8.3, 9.464, 18.656], [4.21, 2.531, 23.516], [10.047, 6.649, 17.619], [1.624, 0.779, 22.412], [8.454, 9.098, 13.839], [3.063, 0.778, 23.937], [7.154, 0.274, 16.52], [0.212, 9.53, 21.926], [5.504, 7.78, 23.883], [6.272, 4.11, 16.915], [5.558, 2.696, 19.867], [3.063, 4.282, 23.947], [4.212, 6.03, 23.516], [7.949, 7.443, 18.567], [5.463, 9.525, 21.923], [9.661, 4.362, 19.07], [5.75, 9.538, 14.416], [9.409, 7.62, 19.916], [0.219, 6.024, 21.933], [1.89, 5.754, 18.257], [0.254, 0.774, 23.886], [7.986, 9.526, 22.129], [3.786, 2.097, 19.049], [3.22, 0.257, 13.955], [3.072, 1.754, 15.111], [6.975, 6.666, 14.228], [9.817, 0.238, 15.225], [6.705, 4.294, 20.278], [9.644, 0.344, 12.43], [2.958, 6.09, 15.523], [6.332, 0.633, 15.087], [2.892, 3.404, 14.085], [3.993, 8.76, 12.103], [6.834, 8.355, 13.512], [4.857, 4.886, 18.035], [0.273, 1.204, 16.599], [0.905, 7.515, 13.184], [9.592, 2.501, 17.157], [2.878, 8.333, 17.134], [7.565, 5.557, 17.613], [0.533, 7.484, 14.853], [7.167, 4.795, 13.904], [6.484, 8.355, 11.683], [2.387, 4.472, 15.4], [5.031, 2.326, 11.652], [4.327, 8.367, 18.116], [6.087, 8.405, 17.703], [2.457, 0.729, 16.628]]}, "structure_after_r2SCAN": {"cell_angstrom": [10.5, 10.5, 29.0], "elements": "Si O Si O O Si Si O Si O O O O Si O Si O O O O Si O Si O O Si Si Si O O O O Si O O Si O O O Si O O O Si O Si O O O O O O O Si Si O O O O O O O Si Si Si O Si O O Si O O Hf Hf Hf Hf Hf O O O Hf Hf O Hf Hf O O O O O O Hf O O O O O O Hf Hf O Hf O O O O O O Hf O O O Hf O Hf O Hf Hf O O O O O Hf O Hf O O O O O Hf Hf O Hf Hf O O O O O O O O O O Nb O O O O O Ge O O Nb O Nb Ge O O O O Nb O Ge O Ge O O", "tags": "11110010100100000000010111100001010100101010001010110011000111111111001122212222211122112112121211111212111212122212112122121212122112212111212211111111111111111111111111", "positions_angstrom": [[7.17, 4.768, 8.965], [6.695, 1.87, 17.835], [3.023, 9.76, 12.592], [1.684, 9.048, 13.054], [0.617, 8.298, 5.545], [5.634, 7.336, 8.225], [5.125, 3.857, 11.243], [6.863, 6.361, 8.675], [9.155, 0.032, 13.772], [8.092, 10.269, 7.621], [0.619, 5.64, 5.68], [4.927, 7.94, 9.545], [3.835, 1.949, 5.054], [0.667, 4.243, 6.511], [4.625, 6.351, 7.399], [8.202, 0.136, 6.027], [4.425, 3.103, 7.296], [7.179, 9.641, 5.215], [0.771, 4.534, 8.109], [8.822, 2.155, 8.255], [4.677, 1.736, 8.134], [5.86, 4.139, 9.777], [8.435, 2.931, 6.888], [9.474, 8.92, 9.665], [6.104, 4.535, 12.335], [2.147, 5.134, 11.323], [4.276, 1.098, 10.85], [1.352, 7.004, 6.141], [7.817, 1.752, 5.904], [5.42, 7.312, 5.053], [9.778, 3.491, 6.188], [0.231, 0.715, 9.89], [3.579, 0.453, 5.698], [9.436, 2.597, 11.292], [2.006, 3.444, 6.078], [5.177, 8.766, 10.889], [9.753, 10.49, 5.546], [1.272, 7.04, 7.774], [2.096, 6.158, 12.589], [5.799, 8.831, 5.619], [5.306, 10.349, 10.607], [2.869, 7.014, 5.592], [2.932, 0.446, 11.477], [7.788, 0.97, 8.67], [6.238, 1.427, 8.458], [0.658, 9.84, 6.042], [8.49, 4.573, 9.923], [2.009, 0.063, 5.488], [10.26, 6.437, 9.718], [0.725, 9.852, 7.652], [8.107, 0.652, 10.22], [0.856, 4.515, 15.739], [3.978, 0.544, 7.276], [3.627, 3.347, 5.9], [10.387, 7.843, 10.495], [1.276, 8.697, 10.103], [5.976, 8.555, 7.212], [4.214, 4.76, 5.301], [7.401, 4.099, 7.411], [2.294, 5.875, 9.881], [10.205, 7.526, 12.063], [3.82, 1.804, 9.482], [9.493, 4.194, 11.208], [1.043, 5.92, 8.881], [9.525, 1.066, 10.932], [0.649, 4.431, 11.222], [0.36, 9.755, 9.213], [8.81, 4.746, 12.576], [4.566, 9.791, 5.137], [4.319, 6.324, 5.797], [1.563, 1.861, 18.196], [3.569, 4.338, 11.367], [7.194, 3.741, 22.242], [9.781, 1.988, 23.341], [4.531, 8.99, 23.334], [0.693, 5.711, 19.605], [9.783, 8.988, 23.338], [8.634, 0.241, 23.766], [5.785, 5.489, 21.758], [3.063, 5.49, 21.953], [1.947, 3.741, 22.245], [5.648, 5.302, 19.736], [4.333, 3.773, 20.168], [10.691, 2.155, 19.668], [9.78, 5.487, 23.34], [5.825, 3.744, 23.717], [4.389, 6.747, 19.242], [1.663, 3.724, 20.125], [0.575, 7.243, 23.707], [1.64, 7.387, 20.027], [1.788, 0.01, 20.109], [1.948, 7.241, 22.237], [1.373, 1.718, 15.019], [8.633, 3.741, 23.769], [7.817, 0.975, 13.899], [0.574, 3.736, 23.715], [5.83, 4.211, 14.933], [9.708, 0.475, 19.771], [10.522, 9.147, 19.671], [1.7, 6.668, 16.562], [0.862, 9.772, 17.767], [7.196, 7.236, 22.239], [6.824, 0.415, 20.041], [3.06, 1.993, 21.957], [5.369, 1.621, 15.358], [3.269, 3.113, 16.469], [4.78, 9.635, 18.488], [0.536, 1.983, 21.759], [3.1, 3.505, 18.588], [8.315, 5.487, 21.947], [7.098, 6.759, 19.958], [5.782, 1.999, 21.758], [7.198, 0.241, 22.239], [3.06, 8.992, 21.946], [6.943, 10.02, 18.252], [5.824, 0.242, 23.706], [9.683, 4.228, 16.904], [2.883, 0.023, 18.453], [8.634, 7.234, 23.766], [8.3, 3.844, 15.31], [8.31, 1.992, 21.952], [3.384, 7.244, 23.764], [8.629, 8.972, 18.472], [4.531, 1.992, 23.343], [10.236, 6.208, 17.494], [1.945, 0.24, 22.239], [8.583, 8.977, 13.619], [3.384, 0.239, 23.765], [7.403, -0.233, 16.338], [0.533, 8.992, 21.753], [5.825, 7.241, 23.71], [6.483, 3.564, 16.732], [5.81, 2.161, 19.704], [3.384, 3.744, 23.774], [4.532, 5.491, 23.343], [8.252, 6.965, 18.405], [5.783, 8.986, 21.75], [9.932, 3.903, 18.903], [5.925, 9.408, 14.246], [9.685, 7.138, 19.797], [0.54, 5.486, 21.76], [2.105, 5.28, 18.088], [0.574, 0.236, 23.713], [8.307, 8.988, 21.957], [4.025, 1.618, 18.83], [3.628, 0.112, 13.831], [3.339, 1.557, 15.02], [7.169, 6.533, 14.26], [10.05, -0.064, 15.087], [7.001, 3.732, 20.104], [9.818, 0.304, 12.336], [3.11, 5.839, 15.43], [6.57, 0.429, 15.026], [3.097, 3.178, 13.955], [4.029, 8.598, 12.021], [6.983, 8.171, 13.414], [5.122, 4.29, 17.912], [0.58, 0.817, 16.471], [1.047, 7.424, 13.229], [9.844, 2.108, 16.951], [3.115, 8.03, 17.153], [7.763, 5.036, 17.496], [0.688, 7.28, 14.888], [7.282, 4.664, 13.861], [6.543, 8.172, 11.593], [2.543, 4.221, 15.264], [5.085, 2.258, 11.63], [4.653, 7.905, 18.025], [6.391, 7.923, 17.563], [2.774, 0.398, 16.45]]}, "run_times": ["melt and quench of 2 cells with the learned potential PET-MAD, 64 runs (170 atoms): 2,487 to 5,472 s each on 4 vCPUs (AMD EPYC, Intel Xeon).", "r²SCAN relaxation, 128 runs (170 atoms): 121 to 1,749 s each on 16 vCPUs (AMD EPYC, Intel Xeon).", "HSE06 single point, 4 runs (170 atoms): 461 to 986 s each on 16 vCPUs (AMD EPYC, Intel Xeon)."]}